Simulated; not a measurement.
{"title": "First ligand exchange, on α-cristobalite SiO₂(101) with 4.9 single silanols per nm²: B(OMe)₃ binds at O–H and loses OMe as MeOH", "sort": "first ligand exchange", "process": "Steps of this sort occur in a precursor's half-cycle of atomic layer deposition. These molecules and this surface are one of many combinations that were calculated for comparison, and need not be a working process.", "equation": "O–H* + B(OMe)₃ → O–B(OMe)₂* + MeOH", "notation": "A star marks what is bound to the surface. OMe is methoxo.", "surface": "α-cristobalite SiO₂(101) with 4.9 single silanols per nm²", "molecules": ["B(OMe)₃, trimethoxyborane", "MeOH, methanol"], "series": [{"series": "on several surfaces: B(OMe)₃ binds at X–H and loses OMe as MeOH", "what_changes": "the surface", "here": "α-cristobalite SiO₂(101) with 4.9 single silanols per nm²"}, {"series": "on α-cristobalite SiO₂(101) with 4.9 single silanols per nm²: M(OMe)₃ binds at O–H and loses OMe as MeOH", "what_changes": "the central atom M", "here": "B"}, {"series": "on α-cristobalite SiO₂(101) with 4.9 single silanols per nm²: BL₃ binds at O–H and loses L as HL", "what_changes": "the ligand L", "here": "OMe"}], "method": {"slab": "The slab was cut from the bulk crystal, with two sheets of tetrahedra. Its lowest layers are held at the bulk's places, and their cut bonds are capped with H. Its top was annealed with the learned potential PET-MAD-S 1.6, and r²SCAN+rVV10 then chose among several forms. The cell has r²SCAN+rVV10's own lattice constants. For this record DFT relaxed all but the 40 held atoms of the slab's 112 (Si₃₂H₁₆O₆₄), in a periodic cell of 12.86 by 12.86 Å at 99° (1.63 nm²) that is 25 Å high. Any DFT that went into making the slab beforehand, as for its lattice constants, was done in our DFT code, another plane-wave PAW code.", "dft": "Plane-wave PAW DFT in VASP 6.6.1, with a cutoff of 500 eV, the Γ point alone, Gaussian smearing of 0.01 eV and a dipole correction. Each gas is one molecule in a box, at the same cutoff. The PAW datasets are VASP's B_GW, C_GW_new, H_GW, O_GW_new and Si, whose projectors are applied in real space on slabs. Structures were converged on r²SCAN+rVV10's own forces, to 0.03 eV/Å unless a doubt says otherwise, by our optimiser, in which a learned potential only chooses the next point. Each energy is then a single point from a fresh start, with its total moment held at a whole number. Where a closed shell on a slab had orbitals that polarise easily, or a narrow gap, a start with opposed moments was tried too, and a triplet if that won, if the gap was narrow or, in r²SCAN+rVV10, if one atom had filled and empty levels close together. A molecule with a small gap was tried at other total moments. Other methods began from r²SCAN+rVV10's moments, and on a slab kept an open shell's total. The lowest state is given, and that search can miss a lower one. The values in HSE06-D3(BJ), rev-vdW-DF2 and RPBE are such single points on r²SCAN+rVV10's structures, and not those methods' own minima or saddles. RPBE has no dispersion term, so can put a state that dispersion binds, as it does a large adsorbed molecule, far too high. Short launches in RPBE start each run, seed its spins, and print the charges of r²SCAN+rVV10's orbitals, which they then hold still. Their energies and forces, of which VASP can warn, aren't used.", "search": "Paths were searched with the potential PET-MAD (PET-MAD-S 1.6, learned from r²SCAN without spin), with D3(BJ) added. From 8 choices of reacting atoms it relaxed 216 poses with the bonds half made, tried to climb from 32 of them to saddles, and drove the bonds from 20 other starts, and found 49 paths, repeats included. The choices were of these sorts: at an OH bonded to one Si, with that group's own hydrogen; at an OH bonded to one Si, with the proton of a neighbour, an OH bonded to one Si. A second learned potential made 192 further searches for saddles and relaxed 200 poses of the adsorbed gas. The path that is given began as the second potential's proposal. 10 of the lowest paths were then tried in DFT. The record gives one that runs downhill from the gas if there is one, and otherwise the lowest, preferring those without side reactions. Each saddle has a negative curvature in DFT, and was followed down on both sides. A lower path, or another reaction altogether, may exist. Any barrier between the gas and the path's start wasn't searched for in DFT.", "clusters": "A value “on a cluster” is the slab's in HSE06-D3(BJ), plus the named method's less HSE06-D3(BJ)'s on C3H17BO5Si2, which is cut from each structure around the reacting atoms, with H on its 6 cut bonds. A gas is its own cluster. Those runs are PySCF's, all-electron and scalar-relativistic (X2C), with density fitting and no counterpoise correction. The functionals are in x2c-TZVPPall with added diffuse functions, and the VV10 and rVV10 terms are evaluated on densities that were converged without them. CCSD(T) is on restricted Hartree–Fock orbitals in x2c-TZVPPall, with a frozen core, and without the empty natural orbitals that MP2 and HSE06 hardly fill. MP2 adds those orbitals and the step to x2c-QZVPPall with diffuse functions, without extrapolating. Whatever the cluster leaves out, such as most of a molecule's binding by dispersion, stays the hybrid's. As a test of the cut, the change from r²SCAN+rVV10 to HSE06-D3(BJ) in the barrier differs by 0.05 eV between cluster and slab, or 5% of that value. In six other cases, ωB97M-V's values on a cluster lay a mean 0.07 eV (6%) from its values on the whole slab in our DFT code, mostly binding more, and 0.19 eV (25%) for one adsorption.", "zero_point_terms": "They are harmonic, from the vibrations of 14 atoms at and around the reacting bonds, with all the others held. Each is for r²SCAN+rVV10's own states, and needn't suit a method whose value is between others. None is given for a value whose free molecule isn't wholly among those atoms. DFT's are from central differences of 0.03 Å, which soften the turning of an X–H, so that a free H₂'s or HF's reads up to about 200i cm⁻¹. "}, "known_errors": ["This sort of step missed our check against measurements. Against 4 measured apparent activation energies, of silanes with silica's OH and of water with Al–CH₃, with zero-point terms added, r²SCAN+rVV10 was off by 0.27 eV on average (31% of their mean size), and too low in 2. On the same structures the error was 0.26 eV (30%) in HSE06-D3(BJ), 0.28 eV (33%) in rev-vdW-DF2, 0.48 eV (56%) in RPBE. Of 5 differences over 0.3 eV between those cases, r²SCAN+rVV10 had the right sign in 3, and was off by 0.45 eV (55%) on average. One reference was measured in supercritical CO₂, and one is our slope through two measured rates. No barrier of a metal precursor, or on a nitride, was checked. As a rough test of energies, one molecule's ligand exchanges in r²SCAN+rVV10 released this share of a whole cycle's measured heat, which includes the film's condensation: 72% for Al₂O₃. These checks, and any counts of repeated searches, are from calculations in our DFT code, another code. On our DFT code's structures for 81 cases, VASP's barriers and energies differed from that code's by a mean 0.016 eV in r²SCAN+rVV10 (1.4% of their mean size), by 0.009 eV or less in HSE06-D3(BJ) and RPBE (under 1%), and by 0.031 eV in rev-vdW-DF2 (3%). In the 38 quickest of 64 cases that were repeated whole, r²SCAN+rVV10's values differed by a median 0.013 eV (1%). But three of those searches ended with another path or site, and had values up to fourfold, or 1.5 eV, apart.", "In 97 random steps of this kind, searched with one potential, a second search with twice the tries found a path more than 0.1 eV lower, or one with no barrier, in 16, where barriers averaged 0.9 eV. Three slower ones hadn't ended, and neither search can find a mechanism that wasn't among its routes.", "In our DFT code, a finer k-mesh moved barriers and reaction energies by under 0.01 eV on average (under 1%), and by 0.17 eV at most.", "Energies are electronic ones, extrapolated to no smearing, with no zero-point, thermal or entropy terms and no spin–orbit coupling. They hold for this slab and coverage, and the slab's size wasn't varied for this case."], "reacting_bonds": {"site_and_mechanism": "at an OH bonded to one Si, with the proton of a neighbour, an OH bonded to one Si", "bonds_to_form": ["H101–O120", "B113–O105"], "bonds_to_break": ["O97–H101"], "pairs_that_the_search_drew_together": ["H109–O97"], "bonds_free_to_break_or_stay": ["B113–O120", "O105–H109"]}, "outcome": "One saddle was found on the path.", "values": [{"quantity": "barrier", "definition": "The energy of the saddle less that of the adsorbed complex. The path itself starts 0.17 eV above the latter, and no barrier between those two was calculated.", "eV": {"r²SCAN+rVV10": 1.09, "CCSD(T) on a cluster": 1.28, "HSE06-D3(BJ)": 1.19, "rev-vdW-DF2": 0.98, "RPBE": 1.3, "ωB97M-V on a cluster": 1.27}, "agreement": "The slab's 3 methods with dispersion span 0.21 eV, or 19% of r²SCAN+rVV10's value.", "zero_point_term_to_add_eV": {"r²SCAN+rVV10": -0.13}}, {"quantity": "saddle's energy from the gas", "definition": "The energy of the saddle less that of the reactants apart. It's negative where the saddle lies below the gas's level.", "eV": {"r²SCAN+rVV10": 0.14, "CCSD(T) on a cluster": 0.34, "HSE06-D3(BJ)": 0.25, "rev-vdW-DF2": 0.14, "RPBE": 1.4, "ωB97M-V on a cluster": 0.33}, "agreement": "The slab's 3 methods with dispersion agree on the sign, and span 0.11 eV, or 79% of r²SCAN+rVV10's value. RPBE, without dispersion, has the same sign as r²SCAN+rVV10."}, {"quantity": "reverse barrier", "definition": "The energy of the saddle less that of the path's end.", "eV": {"r²SCAN+rVV10": 0.94, "CCSD(T) on a cluster": 1.1, "HSE06-D3(BJ)": 0.99, "rev-vdW-DF2": 0.86, "RPBE": 0.99, "ωB97M-V on a cluster": 1.09}, "agreement": "The slab's 3 methods with dispersion span 0.13 eV, or 14% of r²SCAN+rVV10's value.", "zero_point_term_to_add_eV": {"r²SCAN+rVV10": -0.19}}, {"quantity": "largest rise", "definition": "Each method's own largest rise from one state to a later one, between the reactants and the products, among the states that it calculated. In r²SCAN+rVV10 it's from the adsorbed complex to the saddle.", "eV": {"r²SCAN+rVV10": 1.09, "CCSD(T) on a cluster": 1.28, "HSE06-D3(BJ)": 1.19, "rev-vdW-DF2": 0.98, "RPBE": 1.4, "ωB97M-V on a cluster": 1.27}, "agreement": "The slab's 3 methods with dispersion span 0.21 eV, or 19% of r²SCAN+rVV10's value.", "zero_point_term_to_add_eV": {"r²SCAN+rVV10": -0.13}}, {"quantity": "adsorption energy", "definition": "The energy of the adsorbed complex less that of the reactants apart. It's negative where the gas binds, before it reacts. Only places near the reacting sites were searched.", "eV": {"r²SCAN+rVV10": -0.95, "CCSD(T) on a cluster": -0.94, "HSE06-D3(BJ)": -0.94, "rev-vdW-DF2": -0.84, "RPBE": 0.1, "ωB97M-V on a cluster": -0.94}, "agreement": "The slab's 3 methods with dispersion agree on the sign, and span 0.11 eV, or 12% of r²SCAN+rVV10's value. RPBE, without dispersion, has the opposite sign to r²SCAN+rVV10."}, {"quantity": "reaction energy", "definition": "The energy of the products apart less that of the reactants apart. It's negative where the step releases energy. The surface after was relaxed from this path's end, and may not be in its lowest form.", "eV": {"r²SCAN+rVV10": -0.4, "CCSD(T) on a cluster": -0.43, "HSE06-D3(BJ)": -0.45, "rev-vdW-DF2": -0.36, "RPBE": 0.06, "ωB97M-V on a cluster": -0.44}, "agreement": "The slab's 3 methods with dispersion agree on the sign, and span 0.09 eV, or 23% of r²SCAN+rVV10's value. RPBE, without dispersion, has the opposite sign to r²SCAN+rVV10."}, {"quantity": "reaction energy before anything leaves", "definition": "The energy of the path's end less that of the reactants apart.", "eV": {"r²SCAN+rVV10": -0.8, "CCSD(T) on a cluster": -0.76, "HSE06-D3(BJ)": -0.74, "rev-vdW-DF2": -0.72, "RPBE": 0.41, "ωB97M-V on a cluster": -0.76}, "agreement": "The slab's 3 methods with dispersion agree on the sign, and span 0.08 eV, or 10% of r²SCAN+rVV10's value. RPBE, without dispersion, has the opposite sign to r²SCAN+rVV10."}, {"quantity": "desorption energy of what leaves", "definition": "The energy of the products apart less that of the path's end. It includes the surface's relaxation afterwards, and no barrier to it was searched for.", "eV": {"r²SCAN+rVV10": 0.4, "CCSD(T) on a cluster": 0.33, "HSE06-D3(BJ)": 0.3, "rev-vdW-DF2": 0.35, "RPBE": -0.35, "ωB97M-V on a cluster": 0.32}, "agreement": "The slab's 3 methods with dispersion agree on the sign, and span 0.10 eV, or 25% of r²SCAN+rVV10's value. RPBE, without dispersion, has the opposite sign to r²SCAN+rVV10.", "zero_point_term_to_add_eV": {"r²SCAN+rVV10": -0.1}}], "rate_constants": {"about": "log₁₀ of rates in s⁻¹ over one saddle at one site, by harmonic transition-state theory. Each takes its method's energies, and r²SCAN+rVV10's quantum vibrations of the atoms that the zero-point terms cover, with those under 50 cm⁻¹ raised to that. The spread is that of the methods with dispersion. It isn't the whole error, since tunnelling, other paths, anharmonic motion and the other atoms' entropy are left out. None is given where a barrier is too low for the theory, or from a molecule that the method binds by under 3kT. They haven't been checked against measurements, and aren't rates of growth or etching.", "tables": [{"of": "From the adsorbed complex over the saddle. The molecule can desorb instead, so this doesn't rank gases by how readily they react.", "rates": [{"celsius": 100, "log10_per_second": {"r²SCAN+rVV10": -1.0, "CCSD(T) on a cluster": -3.5, "HSE06-D3(BJ)": -2.4, "rev-vdW-DF2": 0.5, "RPBE": null, "ωB97M-V on a cluster": -3.4}, "spread_in_decades": 4.0}, {"celsius": 200, "log10_per_second": {"r²SCAN+rVV10": 1.7, "CCSD(T) on a cluster": -0.4, "HSE06-D3(BJ)": 0.6, "rev-vdW-DF2": 2.9, "RPBE": null, "ωB97M-V on a cluster": -0.3}, "spread_in_decades": 3.3}, {"celsius": 300, "log10_per_second": {"r²SCAN+rVV10": 3.3, "CCSD(T) on a cluster": 1.7, "HSE06-D3(BJ)": 2.4, "rev-vdW-DF2": 4.3, "RPBE": null, "ωB97M-V on a cluster": 1.8}, "spread_in_decades": 2.6}, {"celsius": 400, "log10_per_second": {"r²SCAN+rVV10": 4.5, "CCSD(T) on a cluster": 3.1, "HSE06-D3(BJ)": 3.8, "rev-vdW-DF2": 5.4, "RPBE": null, "ωB97M-V on a cluster": 3.2}, "spread_in_decades": 2.3}]}, {"of": "Backwards from the path's end over the saddle. The molecule can desorb instead, so this doesn't rank gases by how readily they react.", "rates": [{"celsius": 100, "log10_per_second": {"r²SCAN+rVV10": 2.3, "CCSD(T) on a cluster": 0.2, "HSE06-D3(BJ)": 1.6, "rev-vdW-DF2": 3.4, "RPBE": null, "ωB97M-V on a cluster": 0.3}, "spread_in_decades": 3.2}, {"celsius": 200, "log10_per_second": {"r²SCAN+rVV10": 4.5, "CCSD(T) on a cluster": 2.8, "HSE06-D3(BJ)": 3.9, "rev-vdW-DF2": 5.3, "RPBE": null, "ωB97M-V on a cluster": 2.9}, "spread_in_decades": 2.5}, {"celsius": 300, "log10_per_second": {"r²SCAN+rVV10": 5.9, "CCSD(T) on a cluster": 4.5, "HSE06-D3(BJ)": 5.4, "rev-vdW-DF2": 6.6, "RPBE": null, "ωB97M-V on a cluster": 4.6}, "spread_in_decades": 2.1}, {"celsius": 400, "log10_per_second": {"r²SCAN+rVV10": 6.9, "CCSD(T) on a cluster": 5.7, "HSE06-D3(BJ)": 6.5, "rev-vdW-DF2": 7.5, "RPBE": null, "ωB97M-V on a cluster": 5.7}, "spread_in_decades": 1.8}]}]}, "notes": ["A separate search over sites and conformers found no product of this equation alone that lies more than 0.05 eV below this path's.", "HSE06-D3(BJ)'s exact exchange is on VASP's coarser grid (PRECFOCK = Fast). "], "states": {"about": "All of these are r²SCAN+rVV10's, unless a key names another method. An atom's number is its place in the cell, and a bonded neighbour is any atom within about 1.3 times the sum of the covalent radii, which at a saddle can be a mere contact. Energies count from the surface before the step, with any arriving gas far away. An imaginary wavenumber is from DFT's curvature along a direction that the optimiser's model gave, so its size is roughly a lower limit. Stiff vibrations are the harmonic ones above 1300 cm⁻¹, of the atoms around the reacting bonds alone. A slab's gap and edges are those of the whole thin slab at its k-points, surface states and underside included, so they aren't the material's own. Where a molecule has no bound empty level, its LUMO is a state of its box. The dipole is the whole cell's, and is positive where its positive end is on top. Bader's charges are from VASP's smooth valence density, in basins that critic2 found, and in tests lay up to 0.23 e from those of our DFT code (about 6% of Si's, and 10% of H's). ", "in_order": [{"state": "the surface before the step", "is": "a minimum", "lengths_Å": {"O97–H101": 0.97, "H109–O97": 2.53, "O105–H109": 0.96}, "stiff_vibrations_per_cm": [3696, 3772], "bonded_neighbours_Å": {"O97": "H101 0.97, Si73 1.63", "H101": "O97 0.97", "O105": "H109 0.96, Si81 1.63", "H109": "O105 0.96"}, "bader_charges_e": {"O97": -1.5, "H101": 0.69, "O105": -1.47, "H109": 0.68}, "gap_eV": {"r²SCAN+rVV10": 6.71, "HSE06-D3(BJ)": 7.75}, "band_edges_from_the_vacuum_eV": {"r²SCAN+rVV10": {"highest_filled": -8.31, "lowest_empty": -1.59}, "HSE06-D3(BJ)": {"highest_filled": -9.19, "lowest_empty": -1.44}}, "dipole_e_Å": -0.1}, {"state": "the arriving gas", "is": "a molecule of BC₃H₉O₃", "lengths_Å": {"B113–O120": 1.36}, "stiff_vibrations_per_cm": [1377, 1404, 1487, 1490, 1498, 3018, 3087, 3120], "bonded_neighbours_Å": {"B113": "O125 1.36, O115 1.36, O120 1.36", "O120": "B113 1.36, C119 1.42"}, "bader_charges_e": {"B113": 2.37, "O120": -1.38}, "homo_lumo_gap_eV": {"r²SCAN+rVV10": 6.75, "HSE06-D3(BJ)": 7.33}}, {"state": "the adsorbed complex", "is": "a minimum off the path, the lowest that was found with the gas whole, which may lie at another site", "energy_eV": -0.95, "lengths_Å": {"B113–O120": 1.37, "O120–H111": 1.81, "O115–H102": 1.89}, "bonded_neighbours_Å": {"H102": "O98 0.97", "H111": "O107 0.98", "B113": "O125 1.36, O120 1.37, O115 1.37", "O115": "B113 1.37, C114 1.44", "O120": "B113 1.37, C119 1.44"}, "bader_charges_e": {"H102": 0.68, "H111": 0.68, "B113": 2.37, "O115": -1.37, "O120": -1.38, "sum over the atoms from the gas": 0.06}, "gap_eV": {"r²SCAN+rVV10": 6.6, "HSE06-D3(BJ)": 7.57}, "dipole_e_Å": 0.42}, {"state": "the path's start", "is": "a minimum", "energy_eV": -0.78, "lengths_Å": {"H101–O120": 1.78, "B113–O105": 3.07, "O97–H101": 0.97, "H109–O97": 3.23, "B113–O120": 1.37, "O105–H109": 0.96}}, {"state": "the saddle", "is": "a saddle", "energy_eV": 0.14, "lengths_Å": {"H101–O120": 1.15, "B113–O105": 1.6, "O97–H101": 1.26, "H109–O97": 1.34, "B113–O120": 1.53, "O105–H109": 1.14}, "angles_deg": {"O97–H101–O120": 157, "B113–O120–H101": 112, "O120–B113–O105": 98, "H109–O105–B113": 105}, "imaginary_wavenumber_per_cm": 897, "bonded_neighbours_Å": {"O97": "Si73 1.62", "H101": "O120 1.15", "O105": "H109 1.14, B113 1.60, Si81 1.66", "H109": "O105 1.14", "B113": "O115 1.39, O125 1.41, O120 1.53, O105 1.60", "O120": "H101 1.15, C119 1.43, B113 1.53"}, "bader_charges_e": {"O97": -1.48, "H101": 0.67, "O105": -1.54, "H109": 0.66, "B113": 2.4, "O120": -1.32}, "gap_eV": {"r²SCAN+rVV10": 5.5, "HSE06-D3(BJ)": 6.56}, "dipole_e_Å": 0.19}, {"state": "the path's end", "is": "a minimum", "energy_eV": -0.8, "lengths_Å": {"H101–O120": 1.0, "B113–O105": 1.42, "O97–H101": 1.62, "H109–O97": 0.98, "B113–O120": 1.65, "O105–H109": 3.59}, "bonded_neighbours_Å": {"O97": "H109 0.98, Si73 1.65", "H101": "O120 1.00", "O105": "B113 1.42, Si81 1.59", "H109": "O97 0.98", "B113": "O115 1.40, O105 1.42, O125 1.44, O120 1.65", "O120": "H101 1.00, C119 1.44, B113 1.65"}, "bader_charges_e": {"O97": -1.49, "H101": 0.71, "O105": -1.62, "H109": 0.7, "B113": 2.42, "O120": -1.3}, "gap_eV": {"r²SCAN+rVV10": 5.16, "HSE06-D3(BJ)": 6.23}, "dipole_e_Å": 0.13}, {"state": "the surface after the step", "is": "a minimum", "lengths_Å": {"B113–O105": 1.36, "H109–O97": 0.97, "O105–H109": 3.66}, "stiff_vibrations_per_cm": [1366, 1424, 3752], "bonded_neighbours_Å": {"O97": "H109 0.97, Si73 1.62", "O105": "B113 1.36, Si81 1.60", "H109": "O97 0.97", "B113": "O115 1.35, O105 1.36, O125 1.37"}, "bader_charges_e": {"O97": -1.49, "O105": -1.62, "H109": 0.69, "B113": 2.39}, "gap_eV": {"r²SCAN+rVV10": 6.12, "HSE06-D3(BJ)": 7.15}, "band_edges_from_the_vacuum_eV": {"r²SCAN+rVV10": {"highest_filled": -7.39, "lowest_empty": -1.27}, "HSE06-D3(BJ)": {"highest_filled": -8.24, "lowest_empty": -1.08}}, "dipole_e_Å": 0.17}, {"state": "the leaving gas", "is": "a molecule of CH₄O", "lengths_Å": {"H101–O120": 0.96}, "stiff_vibrations_per_cm": [1369, 1464, 1487, 1500, 2983, 3037, 3113, 3801], "bonded_neighbours_Å": {"H101": "O120 0.96", "O120": "H101 0.96, C119 1.42"}, "bader_charges_e": {"H101": 0.6, "O120": -1.16}, "homo_lumo_gap_eV": {"r²SCAN+rVV10": 6.37, "HSE06-D3(BJ)": 7.05}}]}, "structures": {"about": "Positions in Å of the reacting groups and the atoms that hold them, with the vacuum along +z. The slab is periodic in its plane, so two bonded atoms may be printed a cell apart. The minima and saddles are r²SCAN+rVV10's.", "the path's start": "Si73 4.92 7.43 12.38; Si81 5.08 12.27 12.79; O97 5.12 8.11 13.83; H101 4.48 8.00 14.55; O105 4.76 11.68 14.26; H109 5.41 11.19 14.77; B113 3.59 9.66 16.25; C114 5.91 9.16 16.81; O115 4.82 10.08 16.64; H116 6.39 8.97 15.85; H117 5.56 8.21 17.22; H118 6.62 9.63 17.49; C119 2.05 7.84 15.71; O120 3.38 8.34 15.91; H121 2.14 6.82 15.34; H122 1.51 8.44 14.97; H123 1.50 7.85 16.65; C124 2.69 11.86 16.71; O125 2.53 10.52 16.21; H126 1.69 12.29 16.79; H127 3.16 11.84 17.70; H128 3.30 12.45 16.02", "the saddle": "Si73 4.87 7.57 12.34; Si81 5.05 12.05 12.67; O97 4.96 8.55 13.63; H101 4.13 8.88 14.52; O105 4.95 10.98 13.94; H109 5.09 9.88 13.65; B113 4.24 10.94 15.37; C114 6.34 10.22 16.32; O115 5.18 11.03 16.39; H116 7.02 10.56 15.53; H117 6.10 9.17 16.12; H118 6.85 10.28 17.28; C119 3.00 9.00 16.42; O120 3.56 9.58 15.23; H121 2.43 8.12 16.12; H122 2.32 9.74 16.86; H123 3.78 8.74 17.13; C124 3.51 13.22 15.90; O125 3.20 11.90 15.43; H126 2.58 13.73 16.09; H127 4.11 13.16 16.81; H128 4.07 13.78 15.14", "the path's end": "Si73 4.94 7.46 12.37; Si81 5.04 12.29 12.80; O97 5.27 8.04 13.88; H101 4.32 9.16 14.58; O105 4.99 11.53 14.19; H109 6.21 8.16 14.09; B113 4.24 11.25 15.37; C114 6.30 10.68 16.51; O115 4.98 11.19 16.56; H116 6.92 11.22 15.79; H117 6.32 9.61 16.25; H118 6.74 10.79 17.51; C119 3.00 9.02 16.09; O120 3.65 9.75 15.03; H121 2.59 8.10 15.67; H122 2.20 9.66 16.46; H123 3.70 8.80 16.90; C124 3.05 13.23 16.16; O125 3.00 11.95 15.54; H126 2.03 13.55 16.36; H127 3.61 13.16 17.10; H128 3.53 13.96 15.51"}, "run_times": ["search for the step's paths with the learned potential PET-MAD and D3(BJ) (128 atoms): 4,941 s on 16 vCPUs (AMD EPYC).", "first guesses at the step's saddles with the learned potential PET-MAD and D3(BJ) (128 atoms): 881 s on 16 vCPUs (AMD EPYC).", "searches for saddles and their ends with a learned potential, and not DFT, 3 runs (128 atoms): 33 to 535 s each on one shared H100.", "relaxations with a learned potential, and not DFT, 2 runs (122 to 128 atoms): 52 to 60 s each on one shared H100.", "checks of the proposed structures with the learned potential PET-MAD and D3(BJ), 2 runs (128 atoms): 44 to 281 s each on 8 vCPUs (AMD EPYC, Intel Xeon).", "search for the lowest product with the learned potential PET-MAD and D3(BJ) (128 atoms): 929 s on 16 vCPUs (AMD EPYC).", "single points of a molecule or a capped cluster in HSE06-D3(BJ), ωB97M-V, r²SCAN+rVV10, in a triple-zeta basis, in PySCF, 4 runs (6 to 22 atoms): 21 to 154 s each on 8 vCPUs (AMD EPYC, Intel Xeon).", "CCSD(T) of a molecule or a capped cluster in a triple-zeta basis, with MP2 in a quadruple-zeta one, in PySCF, 3 runs (6 to 16 atoms): 12 to 244 s each on 8 vCPUs (Intel Xeon).", "single points of a molecule or a capped cluster in HSE06-D3(BJ), ωB97M-V, r²SCAN+rVV10, in a triple-zeta basis, in PySCF, 3 runs (28 atoms): 167 to 213 s each on 16 vCPUs (AMD EPYC, Intel Xeon).", "CCSD(T) of a molecule or a capped cluster in a triple-zeta basis, with MP2 in a quadruple-zeta one, in PySCF, in which at least one calculation stopped for want of memory, 3 runs (28 atoms): 76 to 81 s each on 16 vCPUs (Intel Xeon).", "CCSD(T) of a molecule or a capped cluster in a triple-zeta basis, with MP2 in a quadruple-zeta one, in PySCF, 3 runs (28 atoms): 1,427 to 1,794 s each on 32 vCPUs (AMD EPYC, Intel Xeon).", "CCSD(T) of a molecule or a capped cluster in a triple-zeta basis, with MP2 in a quadruple-zeta one, in PySCF (22 atoms): 737 s on 16 vCPUs (AMD EPYC)."]}